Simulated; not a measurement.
{"formula": "MgSnAs2", "space_group": "I-42d", "property": "infrared spectrum", "method": {"name": "r²SCAN+rVV10, from the harmonic vibrations at Γ and the Born charges, with the response to a field in r²SCAN", "program": "dft", "known_error": "In our tests of r²SCAN on 200 measured infrared and Raman lines of 41 crystals, half of the frequencies were within 1.6% and nine in ten within 7%, soft ones worst, but no intensity was compared with a measurement."}, "notes": ["By symmetry, the optical modes are A1 + 3B1, seen in Raman spectra alone; 3B2 + 6E, seen in both Raman and infrared spectra; and 2A2, seen in neither.", "The lines are at their harmonic, transverse frequencies. Stability away from Γ wasn't calculated. Only some are described one by one, mostly the strongest. Intensities are areas, averaged over directions and for a mole of the formula as it's written. A relative one has the largest as 100, and is null where symmetry forbids the line. Brackets give the direction of the field that is absorbed. Only the main shares of the kinetic energy are given. A line with no motion named may still stretch bonds.", "The values leave out spin–orbit coupling."], "caution": "The crystal's structure or ground state is in some doubt; see the notes after the results.", "values": {"infrared_active_lines": 9, "strongest_line_cm-1": 288, "its_intensity_km_per_mol": 360, "total_intensity_km_per_mol": 961, "highest_polar_longitudinal_frequency_cm-1": 309, "lines": [{"frequency_cm-1": 65, "symmetry": "E (⊥ c)", "relative_intensity": 0, "raman_active": true, "kinetic_energy": "As 51%, Sn 38%"}, {"frequency_cm-1": 88, "symmetry": "B2 (∥ c)", "relative_intensity": 3, "raman_active": true, "kinetic_energy": "As 53%, Sn 27%, Mg 20%"}, {"frequency_cm-1": 203, "symmetry": "E (⊥ c)", "relative_intensity": 4, "raman_active": true, "kinetic_energy": "Sn 55%, As 29%, Mg 16%", "motion": "stretches Sn–As"}, {"frequency_cm-1": 224, "symmetry": "E (⊥ c)", "relative_intensity": 30, "raman_active": true, "kinetic_energy": "As 63%, Sn 36%", "motion": "stretches Sn–As"}, {"frequency_cm-1": 227, "symmetry": "B2 (∥ c)", "relative_intensity": 27, "raman_active": true, "kinetic_energy": "As 68%, Sn 32%", "motion": "stretches Sn–As"}, {"frequency_cm-1": 275, "symmetry": "E (⊥ c)", "relative_intensity": 54, "raman_active": true, "kinetic_energy": "Mg 76%, As 23%", "motion": "stretches Mg–As"}, {"frequency_cm-1": 288, "symmetry": "E (⊥ c)", "relative_intensity": 100, "raman_active": true, "kinetic_energy": "Mg 76%, As 24%", "motion": "stretches Mg–As"}, {"frequency_cm-1": 290, "symmetry": "B2 (∥ c)", "relative_intensity": 48, "raman_active": true, "kinetic_energy": "Mg 71%, As 29%", "motion": "stretches Mg–As"}, {"frequency_cm-1": 294, "symmetry": "B1", "relative_intensity": null, "raman_active": true, "kinetic_energy": "Mg 78%, As 21%", "motion": "stretches Mg–As"}], "all_absorbing_lines_cm-1": [65, 88, 93, 203, 224, 227, 275, 288, 290], "their_relative_intensities": [0, 3, 2, 4, 30, 27, 54, 100, 48]}, "structure": {"cell": {"a": 6.074, "c": 11.864}, "sites": [["Mg", "4a", 0, 0, 0], ["Sn", "4b", 0, 0, 0.5], ["As", "8d", 0.2498, 0.25, 0.125]], "relaxed_in": "r²SCAN+rVV10", "starting_structure": "a calculated one from the Materials Project"}, "ground_state": {"method": "r²SCAN+rVV10", "program": "dft", "energy_above_hull_meV_per_atom": 0, "magnetic_order": "none"}, "notes_on_the_results": {"notes": ["The Born charges, as means over directions and each element's atoms, are 1.86 for Mg, 2.48 for Sn and −2.17 for As.", "The remaining notes are on the crystal's structure and ground state.", "At its size, the gap in r²SCAN+rVV10 is typically 20 to 40% too narrow, by our tests, and can be under half the real one."]}, "run_times": {"this_property": ["r²SCAN+rVV10 finite-difference Γ-point phonons with their ground state (8 atoms, 5×5×5 k-mesh): 2.8 min on 16 vCPUs (Intel Xeon).", "r²SCAN DFPT permittivity and Born charges with their ground state (8 atoms, 5×5×5 k-mesh, 10×10×10 k-mesh for the field's response in a reduced basis): 5.4 min on 16 vCPUs (AMD EPYC).", "Together these used 2.2 vCPU-hours."]}}